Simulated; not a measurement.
{"formula": "CaSc2Au2", "space_group": "P4/mbm", "property": "optical response and colour of a metal", "method": {"name": "r²SCAN", "program": "dft", "known_error": "In our tests on 21 metals, its reflectance near 633 nm missed the measured one by 4 percentage points in the median, but by 19 to 28 in copper, TiN and AuAl₂, and in an earlier test by 38 in VN."}, "notes": ["The spectrum is that of independent particles, without local fields or spin–orbit coupling. The free electrons' damping isn't calculated, but taken as 0.1 eV. The transitions between bands are smeared by 0.1 eV, and their lifetimes, which would smooth peaks and dips, are left out.", "A reflectance is a flat surface's at normal incidence, and the colour is that of its mirror reflection in daylight. They and ε are means over polarisations. The film is free-standing and has that mean ε, and the sunlight is AM1.5G. The sphere is far smaller than the wavelength, and a value for a range is a mean over photon energy.", "r²SCAN puts the filled d bands of Au too high, so any transitions from them begin too low, in a true metal by some tenths of an eV.", "The lowest plasmon is taken as the first energy at which ε₁ rises through zero with an ε₂ under 2, or under 5 if that zero is sharp. The strongest peak of energy loss can lie far higher."], "values": {"unscreened_plasma_energy_of_free_electrons_eV": 2.86, "least_unscreened_plasma_energy_over_polarisations_eV": 2.36, "polarisation_of_plasmon_and_onset": "along c", "lowest_plasmon_eV": 5.59, "interband_onset_eV": null, "reflectance_percent": {"450 nm": 41, "550 nm": 56, "633 nm": 62, "650 nm": 63}, "permittivity_at_633_nm": {"ε1": -7.9, "ε2": 12}, "interband_ε2": {"0.5 eV": 76, "0.75 eV": 33, "1 eV": 29, "1.25 eV": 31, "1.5 eV": 20, "2 eV": 12, "3 eV": 5.5, "5 eV": 5.8}, "plasmonic_quality_−ε1/ε2_at_633_nm": 0.64, "colour_CIELAB": {"L*": 80, "a*": -1, "b*": 15, "C*": 15}, "sunlight_absorbed_by_an_opaque_piece_percent": 41, "daylight_through_a_10_nm_film_percent": 41, "width_of_hyperbolic_range_eV": 0.0, "absorption_of_a_small_sphere_in_water_um2_per_um3": {"400 to 700 nm": 32, "700 to 1350 nm": 5.6}, "mean_interband_ε2_from_800_to_2500_nm": 33}, "structure": {"cell": {"a": 8.028, "c": 3.469}, "sites": [["Ca", "2a", 0, 0, 0], ["Sc", "4h", 0.152, 0.652, 0.5], ["Au", "4g", 0.3613, 0.8613, 0]], "relaxed_in": "r²SCAN", "starting_structure": "a calculated one from the Alexandria database"}, "ground_state": {"method": "r²SCAN", "program": "dft", "energy_above_hull_meV_per_atom": 108, "magnetic_order": "none"}, "notes_on_the_results": {"notes": ["The free electrons' plasma energy is 2.86 eV (2.4 across c and 3.7 along c). The plasmon is given for light polarised along c, where the crystal conducts best. That polarisation's ε₁ first rises through zero at 3.65 eV, but with an ε₂ of 4.7 that is too damped to count as a plasmon. With such a loss a zero counts only if its width is under a fifth of its energy, and this one's width is 1.65 eV. The lowest zero that is sharp, or has little loss, is the plasmon at 5.59 eV. By axis, the lowest plasmons are: none under 8 eV (a zero at 0.86 eV is too damped) across c and 5.59 eV (a zero at 3.65 eV is too damped) along c.", "Up to 8 eV, the mean ε₂ of the transitions between bands has a local peak of 8.3 at 6.4 eV. For light polarised along c, the ε₂ of the transitions between bands is already over 1 at 0.3 eV, the lowest energy that is looked at, so no onset is given. A clear window, in which it stays under 1 just above the plasmon, is looked for only where the plasmon lies under 5 eV.", "At 633 nm, depending on the polarisation, it reflects 59% across c and 68% along c, a contrast of 9 points.", "Between 0.5 and 5 eV, a small sphere of it in water absorbs with its most prominent peak at 3.08 eV, where its cross-section for each volume is 50 μm² per μm³ and ε is −2.9 + 5.3i for the polarisation that absorbs most. The sphere's plasmon needs ε₁ near −3.5 and a small ε₂.", "From 3.07 eV to 3.65 eV, ε₁ is negative for one polarisation and positive for another, and that is the widest of several such stretches. But to count as hyperbolic it has to be larger in size than ε₂ in both, and no such range is 0.05 eV wide. Within that stretch it comes nearest at 3.24 eV, where ε is 1.5 + 4.6i across c and −1.6 + 4.7i along c."]}, "run_times": {"this_property": ["r²SCAN single point with independent-particle optics (10 atoms, 256 k-points, 166 bands, k·p interpolation between the k-points): 2.3 min on 4 vCPUs (Intel Xeon)."]}}